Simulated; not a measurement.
{"step": "Ru(Me-amd)(CO)2* → Ru(CO)2* + Me-amd*", "abbreviations": {"Me-amd": "N,N'-dimethylacetamidinate, C4H9N2"}, "face": "Ru(10-15)", "about": "Part of a network of reactions for the thermal atomic layer deposition of Ru on itself. The slab was cut from the crystal at rev-vdW-DF2's lattice (a = 2.711, c = 4.276 Å), and is 7.2 Å thick, with its lowest 50% of atoms held. It has narrow (0001) terraces, between steps of both close-packed sorts. In rev-vdW-DF2's tests of this slab with Cl, CO and an adatom, a finer k-mesh than the energies' moved an energy of adsorption by up to 0.01 eV (0.6%), a wider cell (where the site was the same) by 0.01 eV (0.6%), and more held layers by 0.13 eV (7.0%), where the percentages are of those energies' mean size.", "method": "Plane-wave PAW DFT in our DFT code. rev-vdW-DF2 made the structures and vibrations, from starts that learned potentials proposed, and r²SCAN+rVV10, optB88-vdW and RPBE are single points on those structures. optB88-vdW is close kin to rev-vdW-DF2, so their agreement shows little, and RPBE has no dispersion, so it binds large fragments too weakly. A star marks what is adsorbed. Each fragment is alone in its cell on a clean face, where a film that grows is crowded and rough. Energies are electronic, with no zero-point energy unless they say so. The slab is Ru100, with its lowest 50 atoms held, in a cell of 1.69 nm² by 25 Å, with a dipole correction. Its k-mesh is 2×2 shifted for structures and 2×2 shifted for energies, which are extrapolated from a Gaussian smearing of 0.2 eV. Each energy had a search for lower electronic states. rev-vdW-DF2's also tested for a magnet, and the other methods have spin only where it found one. Wavenumbers are with the slab held still, so by the reduced mass the stretch of a bond to one of its atoms is too low, by up to about half where that atom is much the lighter. Reactants and products are each at their lowest found, and apart, from runs that aren't among those timed here. Atoms count as bonded within 1.22 times the sum of their covalent radii plus 0.1 Å, and hollows of different stacking aren't told apart.", "search": "The learned potential PET-MAD began 32 scans, and refined the lowest, which it also tried at 24 other places. Another learned potential climbed from 32 copies of the lowest tops. DFT tried 4 of the lowest paths, and a lower one may exist. Moves between sites and conformers are taken to be faster than the step. One calculator jumped between all these structures, which is the likely cause of any warning on its trajectory's energy.", "known_errors": ["Against 15 barriers of small molecules on Ru, Rh, Ir and NiAl, derived from measurements (three are those of functionals that match molecular beams, one of them RPBE), the mean absolute error was 0.41 eV (46% of the mean size) in rev-vdW-DF2, 0.50 (55%) in r²SCAN+rVV10, 0.35 (39%) in optB88-vdW and 0.16 (18%) in RPBE. On average rev-vdW-DF2 put the 7 from the gas 0.56 eV (77%) too low, the 5 splittings on the surface 0.29 eV (31%) too low and the 3 recombinations 0.28 eV (22%) too high. In rev-vdW-DF2, 29 differences between them of over 0.2 eV (0.87 on average) were 58% off, and 86% had the right sign. So rev-vdW-DF2 missed our pass mark (0.2 eV and 25%, with differences under 50% off and 85% right in sign). RPBE met it. Trends between faces are barely tested. No measured case had a halogen, a precursor or a large ligand, or was on Mo or a silicide.", "In all 26 whole reactions that were checked against tabulated enthalpies (of metal halides, carbonyls and RuO₄), all four methods put the way from the gaseous precursor to the film too far uphill, by a mean 1.6 to 1.9 eV a molecule (47% to 57% of the mean size). Their spread doesn't show this error, and how it's shared among the steps is unknown.", "A random 162 steps were searched again on PET-MAD alone, about three times as hard and from another seed. In rev-vdW-DF2 its top was over 0.1 eV lower (about 14% of a typical barrier) in 24, and that much higher in 11. Only 10 of the lower ones were converged saddles that lead to the products, and those were at most 0.5 eV lower.", "As a test of the program alone, VASP made r²SCAN+rVV10 single points on the same structures for 1099 steps of smaller fragments without spin. Its barriers differed from our DFT code's by a mean 0.004 eV (0.6% of their mean size), and by at most 0.03."], "outcome": "The top is a saddle that was converged on DFT's forces, with a negative curvature along its mode. DFT relaxations from its two sides gave the structures before and after it. Those could stop at 0.05 eV/Å, so either may be a shelf and no true minimum.", "top_above_the_reactants_eV": {"rev-vdW-DF2": 0.22, "r²SCAN+rVV10": 0.24, "optB88-vdW": 0.16, "RPBE": -0.15, "range": "0.39 eV, 203% of their mean size (0.08 eV without RPBE)"}, "reaction_energy_eV": {"rev-vdW-DF2": -0.21, "r²SCAN+rVV10": -0.23, "optB88-vdW": -0.19, "RPBE": -0.59, "range": "0.40 eV, 131% of their mean size (0.04 eV without RPBE)", "signs": "agree"}, "rates": {"about": "By transition-state theory, at kT/h over the highest in free energy of the top and the two sides, with no tunnelling, diffusion or count of equivalent paths. Where two fragments meet, a constant is per site, and is to be multiplied by both coverages. The adsorbate's atoms vibrate harmonically on a rigid slab, with imaginary modes and those under 50 cm⁻¹ raised to that, which understates the entropy of what is loosely bound.", "°C": [200, 300, 400], "forward": {"rev-vdW-DF2_zero_point_change_to_the_top_eV": 0.01, "rev-vdW-DF2_prefactor_over_the_top_at_300_°C_per_s": "1.9e+13", "log10_rate_constant_per_s": {"rev-vdW-DF2": [10.8, 11.2, 11.6], "r²SCAN+rVV10": [10.6, 11.1, 11.4], "optB88-vdW": [11.5, 11.8, 12.0], "RPBE": [13.0, 13.1, 13.1], "range": [2.4, 2.0, 1.7], "range_without_RPBE": [0.9, 0.7, 0.6]}}, "backward": {"rev-vdW-DF2_zero_point_change_to_the_top_eV": 0.03, "rev-vdW-DF2_prefactor_over_the_top_at_300_°C_per_s": "2.4e+12", "log10_rate_constant_per_s": {"rev-vdW-DF2": [7.4, 8.3, 8.9], "r²SCAN+rVV10": [7.1, 8.0, 8.6], "optB88-vdW": [8.4, 9.1, 9.6], "RPBE": [5.7, 6.9, 7.7], "range": [2.7, 2.2, 1.9], "range_without_RPBE": [1.3, 1.1, 1.0]}}}, "in_rev-vdW-DF2": {"apart": {"Ru(Me-amd)(CO)2*": "Ru to 5 Ru; N to 1 Ru (×2); C to 1 Ru (×2)", "Ru(CO)2*": "Ru to 5 Ru; C to 1 Ru; C to 2 Ru", "Me-amd*": "N to 1 Ru (×2)"}, "along_the_path": {"before": {"eV_against_the_top_on_the_structures_mesh": -0.12, "parting_Ru1–N12_Å": 2.23, "bonded": "Ru to 5 Ru; N to 1 Ru (×2); C to 1 Ru"}, "top": {"eV_against_the_top_on_the_structures_mesh": 0.0, "parting_Ru1–N12_Å": 2.76, "bonded": "Ru to 5 Ru; N to 1 Ru (×2); C to 1 Ru"}, "after": {"eV_against_the_top_on_the_structures_mesh": -0.07, "parting_Ru1–N12_Å": 3.43, "bonded": "Ru to 5 Ru; N to 1 Ru (×2); C to 1 Ru (×2)"}}, "at_the_top": {"bonds_to_the_slab_Å": {"Ru1–Ru(s)": [2.55, 2.66, 2.67, 2.69, 2.7], "N6–Ru(s)": [2.04], "N12–Ru(s)": [2.06], "C17–Ru(s)": [2.1]}, "own_bonds_Å": {"C2–N6": 1.47, "N6–C7": 1.33, "C7–C8": 1.51, "C7–N12": 1.35, "N12–C13": 1.48, "Ru1–C17": 2.02, "C17–O18": 1.19, "Ru1–C19": 1.88, "C19–O20": 1.17}, "bader_charge_e": -0.71, "bader_charges_e": {"Ru1": 0.35, "C2": 0.32, "N6": -1.09, "C7": 1.0, "C8": 0.02, "N12": -1.07, "C13": 0.32, "C17": 0.69, "O18": -1.12, "C19": 0.79, "O20": -1.13}, "work_function_eV": {"clean": 4.87, "with_it": 4.43}, "d_band_centre_of_the_bonded_atoms_when_clean_eV": -1.43, "largest_move_of_a_slab_atom_Å": 0.13, "wavenumbers_cm-1": "46i 32 53 61 81 89 96 115 119 125 143 169 182 184 208 243 253 287 305 353 362 396 399 410 440 468 520 548 632 812 951 996 1010 1060 1073 1089 1114 1125 1335 1348 1367 1392 1396 1407 1418 1430 1432 1446 1460 1733 1854 2837 2918 2925 2945 2982 2985 3015 3017 3068", "structure_Å": "Ru1 0.00 0.00 0.68; C2 -1.90 4.77 2.26; H3 -1.69 5.19 3.26; H4 -2.16 5.61 1.59; H5 -2.79 4.13 2.30; N6 -0.74 4.06 1.72; C7 -0.21 3.08 2.45; C8 -0.72 2.80 3.84; H9 -1.82 2.82 3.85; H10 -0.38 3.57 4.56; H11 -0.40 1.82 4.20; N12 0.80 2.32 1.95; C13 1.79 1.83 2.92; H14 1.39 1.05 3.59; H15 2.63 1.39 2.36; H16 2.18 2.66 3.52; C17 -1.77 -0.66 1.40; O18 -2.38 -0.75 2.42; C19 1.08 -1.06 1.80; O20 1.63 -1.80 2.52; Ru(s) -0.77 1.26 -1.55; Ru(s) 0.55 -1.21 -1.50; Ru(s) -2.07 -1.05 -0.63; Ru(s) 1.23 2.29 -0.07; Ru(s) 2.56 -0.13 -0.13; Ru(s) -0.02 4.64 -0.10"}}, "notes": ["Whatever has over nine atoms other than H is in a wider cell than the rest. Each energy is taken against its own cell's clean slab.", "In RPBE the top lies below the reactants or the products, so the barrier is only the rise to the higher of those."], "run_times": ["a search for a fragment's poses with the learned potential PET-MAD (120 atoms): 1,824 s on 16 vCPUs (Intel Xeon).", "a search for a step's saddles with the learned potential PET-MAD (120 atoms): 1,938 s on 16 vCPUs (AMD EPYC).", "rev-vdW-DF2 search for a saddle and its ends in our DFT code, with the learned potential PET-MAD choosing the steps, 2 runs (120 atoms): 1,507 to 7,785 s each on 16 vCPUs (Intel Xeon).", "rev-vdW-DF2 relaxation of a slab in our DFT code (100 atoms): 60 s on 16 vCPUs (AMD EPYC).", "rev-vdW-DF2 single point on a slab in our DFT code, with a search for lower electronic states, 3 runs (100 to 120 atoms): 44 to 722 s each on 16 vCPUs (AMD EPYC).", "r²SCAN+rVV10 single point on a slab in our DFT code, with a search for lower electronic states, 2 runs (100 to 120 atoms): 226 to 489 s each on 16 vCPUs (AMD EPYC, Intel Xeon).", "optB88-vdW single point on a slab in our DFT code, with a search for lower electronic states, 2 runs (100 to 120 atoms): 54 to 120 s each on 16 vCPUs (AMD EPYC, Intel Xeon).", "RPBE single point on a slab in our DFT code, with a search for lower electronic states, 2 runs (100 to 120 atoms): 57 to 59 s each on 16 vCPUs (AMD EPYC, Intel Xeon).", "searches for saddles and their ends with a learned potential, and not DFT (120 atoms): 28 s on one shared H100.", "rev-vdW-DF2 force constants of an adsorbate by finite differences in our DFT code, 4 runs (120 atoms): 1,169 to 4,395 s each on 16 vCPUs (AMD EPYC, Intel Xeon)."]}